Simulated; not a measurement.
{"formula": "LaPdSbO6", "space_group": "P-31c", "property": "Seebeck coefficient against doping and temperature", "of": {"carriers": "electrons"}, "method": {"name": "Boltzmann equation at a constant relaxation time, on HSE06's bands with spin–orbit coupling, as our own script fitted them to its levels and r²SCAN's", "program": "The DFT code and BoltzTraP2 26.3.1", "known_error": "In our only tests with gaps over 1 eV in r²SCAN, on three oxides and TiCoSb, whose gaps reach 2.2 eV, it fell short of all 14 measured coefficients, typically by a third. Our checks add no k-points between the lines that a note describes, so a value can occasionally be off by several times what they show, above all where many bands cross near an edge, as in a supercell."}, "notes": ["Each mass is that of one parabolic band with as many electrons and the same conductivity or Seebeck coefficient.", "The values without an axis are for grains of all orientations side by side.", "While one sign of carrier conducts, the coefficient depends on how the relaxation time changes with energy, and not on its length. The second set of values has scattering in proportion to the density of states, which in doped crystals missed measurements by more, nearly always falling short, and sometimes had the wrong sign.", "Doping only moves the Fermi level in the static crystal's bands, which is crude at 10²¹ per cm³. Phonon drag and polarons are left out, and whether the crystal can be so doped or so heated isn't calculated.", "The remaining notes are on the crystal's structure and ground state.", "In our tests on compounds of Rh, Ir, Pd, Pt or Au with oxygen or a halogen, the gap in r²SCAN was typically 30 to 50% narrower than HSE06's, which may itself be too wide."], "caution": "Some of these results are doubtful; see the notes after them.", "structure": {"cell": {"a": 5.232, "c": 10.473}, "sites": [["La", "2b", 0, 0, 0], ["Pd", "2c", "1/3", "2/3", 0.25], ["Sb", "2d", "2/3", "1/3", 0.25], ["O", "12i", 0.0012, 0.3673, 0.6446]], "relaxed_in": "r²SCAN", "starting_structure": "a guess, made by putting other elements into another crystal's structure, and relaxing or resizing it with learned potentials"}, "values": {"net_doping_per_cm3": [1e+18, 1e+19, 1e+20, 1e+21], "seebeck_coefficient_microvolt_per_K": {"300 K": [-709, -511, -315, -132], "600 K": [-776, -577, -379, -182], "900 K": [-805, -606, -408, -208]}, "seebeck_coefficient_with_scattering_by_density_of_states_microvolt_per_K": {"300 K": [-668, -470, null, null], "600 K": [-749, -550, -353, -159], "900 K": [-781, -583, -384, -186]}, "seebeck_coefficient_by_axis_microvolt_per_K": {"a": {"300 K": [null, null, null, -139], "600 K": [-781, -582, -384, -187], "900 K": [-807, -608, -410, -210]}, "c": {"300 K": [null, null, -303, -109], "600 K": [-758, -560, -362, -165], "900 K": [null, null, null, null]}}, "conductivity_over_relaxation_time_1e18_per_ohm_m_s": {"300 K": [null, null, null, 11], "600 K": [0.0098, 0.098, 0.97, 9.1], "900 K": [0.008, 0.08, 0.79, 7.4]}, "conductivity_over_relaxation_time_by_axis_1e18_per_ohm_m_s": {"a": {"300 K": [null, null, null, 12], "600 K": [0.012, 0.12, 1.1, 11], "900 K": [0.0095, 0.095, 0.95, 8.9]}, "c": {"300 K": [null, null, 0.88, 7.4], "600 K": [0.0063, 0.063, 0.62, 5.5], "900 K": [null, null, null, null]}}, "fermi_level_above_the_conduction_band_bottom_eV": {"300 K": [-0.15, -0.09, -0.03, 0.05], "600 K": [-0.36, -0.24, -0.12, 0.01], "900 K": [-0.59, -0.41, -0.23, -0.04]}, "conductivity_mass_in_electron_masses": {"300 K": [null, null, null, 2.7], "600 K": [2.9, 2.9, 2.9, 3.1], "900 K": [3.5, 3.5, 3.6, 3.8]}, "seebeck_mass_in_electron_masses": {"300 K": [5.3, 5.3, 5.3, 5.1], "600 K": [4.5, 4.4, 4.4, 4.1], "900 K": [3.7, 3.7, 3.7, 3.4]}, "highest_power_factor_over_relaxation_time_1e10_W_per_m_K2_s": {"300 K": null, "600 K": 30, "900 K": 32}, "doping_at_that_power_factor_per_cm3": {"300 K": null, "600 K": 1e+21, "900 K": 1e+21}, "seebeck_coefficient_at_that_power_factor_microvolt_per_K": {"300 K": null, "600 K": -182, "900 K": -208}, "gap_of_these_bands_eV": 3.59}, "ground_state": {"method": "r²SCAN", "program": "dft", "energy_above_hull_meV_per_atom": 0, "magnetic_order": "none"}, "notes_on_the_results": {"notes": ["The bands are r²SCAN's, corrected by a fit to HSE06's own levels at 34 k-points. Near the edges the fit misses a point that is left out of it by about 4 meV, on average.", "The bands have a gap of 3.59 eV. HSE06 places f bands only roughly, so these results would be unreliable if the narrow f bands of La lay near a band edge, which this calculation doesn't tell.", "Within 0.3 eV of their bottom, the conduction bands have minima at a point near k = (0.25, 0.24, 0.39) (6 valleys) and at a point near k = (0.67, −0.33, 0.11) (2 valleys, 0.08 eV higher). Here k is in the reciprocal axes of the conventional cell. Valleys with a barrier of under 15 meV between them count as one. Where two bands cross, the interpolation can make the crossing look like a valley.", "The sums count the calculated bands' states within 1.2 eV of the band edges, with BoltzTraP2's limit on the Fermi function's argument (fd._FD_XMAX) set to 60. For the second set, our script finds the mean squared velocity at each energy in bins of 0.005 meV, on up to eight randomly shifted k-meshes.", "BoltzTraP2 interpolated the bands from 148 k-points that symmetry leaves distinct, and misses further points near the edges by about 3 meV. The crystal's lattice planes lie up to 10.5 Å apart, so each k-point near a band edge was put on a line of 16 across the zone, at right angles to those planes. As a check, the sums were repeated with lines of half as many, and with a Fourier series that is smoother from one line to the next, each time with other random shifts. That changes the given tables of Seebeck coefficients and conductivities by 5% or less, with a coefficient's size taken as at least 86 μV/K and at most 500. Any that it changes by over 5%, or doesn't give, is null, as is an axis's coefficient wherever its conductivity is. So is any mass or power factor that rests on one, or itself changes by over 10%, or whose best doping isn't settled.", "The highest power factor is sought among the dopings of 10¹⁷ to 10²¹ per cm³ that give the coefficient the carriers' own sign, and leave the Fermi level within 0.5 eV of the gap. At 600 and 900 K it is still rising at one of those limits."]}, "run_times": {"this_property": ["r²SCAN+SOC single point with band energies, 4 runs (18 atoms, 48 k-points): from 15 s (bands at 24 k-points) to 19 s (bands at 19 k-points) on 16 vCPUs, summing to 68 s.", "Gaussian-process model of a hybrid's correction to the bands, 3 runs: 1 s each on 4 vCPUs (Intel Xeon), summing to 3 s.", "HSE06+SOC single point with band energies, 3 runs (18 atoms, 32 k-points, light settings): from 80 s to 2.1 min (both of those: bands at 9 k-points) on 32 vCPUs (AMD EPYC), summing to 4.8 min.", "r²SCAN+SOC single point with band energies, 2 runs (18 atoms, 48 k-points): 39 s (bands at 57 k-points) and 49 s (bands at 58 k-points) on 16 vCPUs (Intel Xeon).", "BoltzTraP2, band interpolation and Boltzmann transport, 3 runs (18 atoms, 18 bands): from 35 s (76 irreducible k-points) to 49 s (148 irreducible k-points) on 4 vCPUs (Intel Xeon), summing to 2.1 min.", "BoltzTraP2, band interpolation and search for valleys (18 atoms, 18 bands, 39 irreducible k-points): 2 s on 4 vCPUs (Intel Xeon).", "Together these used 3.4 vCPU-hours."]}}